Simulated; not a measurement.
{"formula": "CuMg14AlO16", "space_group": "Pmmm", "property": "Seebeck coefficient against doping and temperature", "of": {"carriers": "electrons"}, "method": {"name": "Boltzmann equation at a constant relaxation time, on r²SCAN's bands with spin–orbit coupling", "program": "The DFT code and BoltzTraP2 26.3.1", "known_error": "In our only tests with gaps over 1 eV in r²SCAN, on three oxides and TiCoSb, whose gaps reach 2.2 eV, it fell short of all 14 measured coefficients, typically by a third. Our checks add no k-points between the lines that a note describes, so a value can occasionally be off by several times what they show, above all where many bands cross near an edge, as in a supercell."}, "notes": ["But for a few atoms, the crystal's cell is nearly 16 copies of a smaller one. The smaller cell's bands and phonon branches are folded into this one's zone, so a gap may be direct, or a state or mode lie at Γ, only by that folding.", "Each mass is that of one parabolic band with as many electrons and the same conductivity or Seebeck coefficient.", "The values without an axis are for grains of all orientations side by side.", "While one sign of carrier conducts, the coefficient depends on how the relaxation time changes with energy, and not on its length. The second set of values has scattering in proportion to the density of states, which in doped crystals missed measurements by more, nearly always falling short, and sometimes had the wrong sign.", "The highest power factor is sought among the dopings of 10¹⁷ to 10²¹ per cm³ that give the coefficient the carriers' own sign, and leave the Fermi level within 0.5 eV of the gap.", "Doping only moves the Fermi level in the static crystal's bands, which is crude at 10²¹ per cm³. Phonon drag and polarons are left out, and whether the crystal can be so doped or so heated isn't calculated.", "The remaining notes are on the crystal's structure and ground state.", "r²SCAN binds monovalent Cu in oxides too weakly against divalent Cu and the metal, by about 0.1 eV for each Cu atom in our test against measurement. So it makes Cu₂O unstable against CuO and Cu, though the real one is stable.", "r²SCAN puts Cu's and Ag's filled d levels too high, so such a compound's gap is typically 0.8 to 1.5 eV too narrow, and can close."], "caution": "Some of these results are doubtful; see the notes after them.", "values": {"net_doping_per_cm3": [1e+18, 1e+19, 1e+20, 1e+21], "seebeck_coefficient_microvolt_per_K": {"300 K": [-369, -182, -53, null], "600 K": [-459, -265, -100, null], "900 K": [-511, -316, -139, null]}, "seebeck_coefficient_with_scattering_by_density_of_states_microvolt_per_K": {"300 K": [-324, -142, -32, null], "600 K": [-411, -219, -66, null], "900 K": [-462, -268, -97, null]}, "seebeck_coefficient_by_axis_microvolt_per_K": {"a": {"300 K": [-369, -182, -54, null], "600 K": [-460, -266, -102, null], "900 K": [-511, -318, -140, null]}, "b": {"300 K": [-369, -182, -53, null], "600 K": [-458, -264, -99, null], "900 K": [-511, -315, -137, null]}, "c": {"300 K": [-369, -182, -53, null], "600 K": [-459, -265, -100, null], "900 K": [-512, -316, -138, null]}}, "conductivity_over_relaxation_time_1e18_per_ohm_m_s": {"300 K": [0.073, 0.72, 6.8, null], "600 K": [0.071, 0.7, 6.7, null], "900 K": [0.069, 0.68, 6.6, null]}, "conductivity_over_relaxation_time_by_axis_1e18_per_ohm_m_s": {"a": {"300 K": [0.076, 0.76, 7.2, null], "600 K": [0.074, 0.74, 7.1, null], "900 K": [0.073, 0.72, 6.9, null]}, "b": {"300 K": [0.074, 0.73, 6.8, null], "600 K": [0.071, 0.71, 6.7, null], "900 K": [0.069, 0.68, 6.5, null]}, "c": {"300 K": [0.069, 0.69, 6.5, null], "600 K": [0.067, 0.67, 6.4, null], "900 K": [0.066, 0.65, 6.2, null]}}, "undoped_seebeck_coefficient_microvolt_per_K": {"600 K": -863, "900 K": -593}, "undoped_seebeck_coefficient_with_scattering_by_density_of_states_microvolt_per_K": {"600 K": -1009, "900 K": -679}, "undoped_seebeck_coefficient_by_axis_microvolt_per_K": {"a": {"600 K": -566, "900 K": -379}, "b": {"600 K": -1062, "900 K": -737}, "c": {"600 K": -1066, "900 K": -740}}, "undoped_conductivity_over_relaxation_time_1e18_per_ohm_m_s": {"600 K": 6.7e-05, "900 K": 0.0053}, "undoped_conductivity_over_relaxation_time_by_axis_1e18_per_ohm_m_s": {"a": {"600 K": 8.1e-05, "900 K": 0.0065}, "b": {"600 K": 6.2e-05, "900 K": 0.0049}, "c": {"600 K": 5.8e-05, "900 K": 0.0046}}, "undoped_carriers_of_each_sign_per_cm3": {"600 K": 860000000000000.0, "900 K": 7.1e+16}, "fermi_level_above_the_conduction_band_bottom_eV": {"300 K": [-0.05, 0.03, 0.2, null], "600 K": [-0.15, -0.02, 0.18, null], "900 K": [-0.27, -0.08, 0.16, null]}, "conductivity_mass_in_electron_masses": {"300 K": [0.39, 0.39, 0.41, null], "600 K": [0.4, 0.4, 0.42, null], "900 K": [0.41, 0.41, 0.43, null]}, "seebeck_mass_in_electron_masses": {"300 K": [0.38, 0.38, 0.39, null], "600 K": [0.38, 0.38, 0.39, null], "900 K": [0.39, 0.39, 0.39, null]}, "highest_power_factor_over_relaxation_time_1e10_W_per_m_K2_s": {"300 K": 2.6, "600 K": 7.0, "900 K": 13}, "doping_at_that_power_factor_per_cm3": {"300 K": 2e+19, "600 K": 6e+19, "900 K": 1e+20}, "seebeck_coefficient_at_that_power_factor_microvolt_per_K": {"300 K": -128, "600 K": -135, "900 K": -136}, "gap_of_these_bands_eV": 1.23}, "structure": {"cell": {"a": 4.176, "b": 8.404, "c": 8.468}, "sites": [["Cu", "1a", 0, 0, 0], ["Mg", "1e", 0, 0.5, 0], ["Mg", "1g", 0, 0.5, 0.5], ["Mg", "2o", 0.5, 0.2472, 0], ["Mg", "2p", 0.5, 0.2499, 0.5], ["Mg", "2s", 0.5, 0, 0.2447], ["Mg", "2t", 0.5, 0.5, 0.248], ["Mg", "4u", 0, 0.2477, 0.2453], ["Al", "1c", 0, 0, 0.5], ["O", "1b", 0.5, 0, 0], ["O", "1d", 0.5, 0, 0.5], ["O", "1f", 0.5, 0.5, 0], ["O", "1h", 0.5, 0.5, 0.5], ["O", "2m", 0, 0.262, 0], ["O", "2n", 0, 0.237, 0.5], ["O", "2q", 0, 0, 0.2844], ["O", "2r", 0, 0.5, 0.2558], ["O", "4v", 0.5, 0.2486, 0.2507]], "relaxed_in": "r²SCAN", "starting_structure": "a calculated one from the Materials Project"}, "ground_state": {"method": "r²SCAN", "program": "dft", "energy_above_hull_meV_per_atom": 55, "magnetic_order": "none"}, "notes_on_the_results": {"notes": ["The bands have a gap of 1.23 eV, against a gap of 1.24 eV without spin–orbit coupling.", "Within 0.3 eV of their bottom, the conduction bands have minima at Γ (one valley).", "The sums count the calculated bands' states within 1.2 eV of the band edges, with BoltzTraP2's limit on the Fermi function's argument (fd._FD_XMAX) set to 60. For the second set, our script finds the mean squared velocity at each energy in bins of 0.005 meV, on up to eight randomly shifted k-meshes.", "BoltzTraP2 interpolated the bands from 322 k-points that symmetry leaves distinct, and misses further points near the edges by about 1 meV. The crystal's lattice planes lie up to 8.5 Å apart, so each k-point near a band edge was put on a line of 16 across the zone, at right angles to those planes. As a check, the sums were repeated with lines of half as many, and with a Fourier series that is smoother from one line to the next, each time with other random shifts. That changes the given tables of Seebeck coefficients and conductivities by 1% or less, with a coefficient's size taken as at least 86 μV/K and at most 500.", "The undoped values hang on the gap, and the coefficient above all on the assumption that electrons and holes have the same relaxation time. At 600 and 900 K they hold only for a perfect crystal, since a real one's defects can outnumber so few carriers. At 300 K so few carriers cross the gap that they aren't given.", "A null Seebeck coefficient at one doping is where the Fermi level would lie over 0.5 eV beyond the gap, which wasn't calculated.", "The remaining notes are on the crystal's structure and ground state.", "Learned potentials relaxed some other structures of this formula and put them higher, and DFT didn't calculate them, so one may still be lower."]}, "run_times": {"this_property": ["r²SCAN+SOC single point with band energies, 3 runs (32 atoms, 32 k-points): from 26 s (bands at 27 k-points) to 56 s (bands at 88 k-points) on 16 vCPUs (AMD EPYC), summing to 2.0 min.", "r²SCAN+SOC single point with band energies, 2 runs (32 atoms, 32 k-points, bands at 107 k-points): 2.6 to 5.6 min each on 16 vCPUs (Intel Xeon).", "BoltzTraP2, band interpolation and Boltzmann transport, 3 runs (32 atoms, 4 bands): from 4 s (220 irreducible k-points) to 5 s (322 irreducible k-points) on 4 vCPUs (AMD EPYC), summing to 14 s.", "BoltzTraP2, band interpolation and search for valleys (32 atoms, 4 bands, 114 irreducible k-points): 2 s on 4 vCPUs (AMD EPYC).", "Together these used 2.7 vCPU-hours."]}}